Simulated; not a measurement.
{"formula": "Ca3AgBi3", "space_group": "C2/m", "property": "relaxed structure and formation energy", "method": {"name": "r²SCAN+rVV10", "program": "our DFT code"}, "notes": ["A learned potential took the relaxation's first steps, and DFT finished it. No distortion of lower symmetry was looked for, except any that an order of spins or orbitals brings, so the crystal may be unstable against one.", "The values with spin–orbit coupling rest on a further run, with no atom moved. All the others leave it out. In our tests on six compounds, our DFT code and VASP differed by 0.01 eV per atom on average in the coupling's effect on the formation energy.", "The hull is built from a list of measured and predicted phases of these elements, in the same method. Most of those were relaxed by a learned potential and then loosely by DFT, which in a few left the potential's cell as it was.", "In our tests the cohesive energies of 22 transition metals missed by 0.4 eV per atom on average, and a compound carries its elements' errors in proportion.", "Without spin–orbit coupling, which lowers free atoms of Tl, Pb, Bi and Po, the cohesive energy is too high.", "The states at the Fermi level are averaged over about 0.1 eV.", "A label such as Ca1 counts that element's sites, in the structure's order.", "The formation energy is relative to fcc Ca, fcc Ag and rhombohedral Bi.", "Our list of phases has no other structure of this formula, so none was compared."], "values": {"formation_energy_eV_per_atom": -0.743, "energy_above_hull_meV_per_atom": 71, "cohesive_energy_eV_per_atom": 3.24, "band_gap_eV": 0.0, "states_at_fermi_level_per_eV_per_atom": 0.09, "unenhanced_sommerfeld_coefficient_mJ_per_K2_per_mol_of_atoms": 0.21, "density_g_per_cm3": 6.85, "volume_Å3_per_atom": 29.59, "magnetic_order": "none", "formation_energy_with_spin_orbit_eV_per_atom": -0.725, "band_gap_with_spin_orbit_eV": 0.0, "states_at_fermi_level_with_spin_orbit_per_eV_per_atom": 0.14, "dimensions_of_bonding": 3, "is_polar": false, "nearest_neighbours_Å": {"Ag–Bi": 2.85, "Ca–Ag": 3.14, "Ca–Bi": 3.2}, "neighbours": {"Ca1": "4 Ag (2 at 3.14, 1 at 3.83 and 1 at 3.98 Å), 7 Bi at 3.30 to 3.65 Å and 2 Ca at 3.58 and 3.84 Å", "Ca2": "7 Bi at 3.25 to 3.67 Å and 4 Ca (1 at 3.52, 1 at 3.89 and 2 at 4.09 Å)", "Ca3": "6 Bi (3 at 3.20, 1 at 3.41 and 2 at 3.56 Å), 2 Ag at 3.42 Å and 4 Ca (1 at 3.84, 1 at 3.89 and 2 at 4.09 Å)", "Ag": "4 Bi (2 at 2.85, 1 at 2.93 and 1 at 3.12 Å) and 6 Ca (4 at 3.14 to 3.42 and 2 at 3.83 to 3.98 Å)", "Bi1": "7 Ca at 3.20 to 3.67 Å and 1 Bi at 3.25 Å", "Bi2": "3 Ag (2 at 2.85 and 1 at 3.12 Å), 6 Ca at 3.20 to 3.65 Å and 1 Bi at 3.65 Å", "Bi3": "1 Ag at 2.93 Å, 1 Bi at 3.25 Å and 7 Ca at 3.28 to 3.56 Å"}, "lowest_mixture_of_other_formulas": [{"formula": "Ca11Bi10", "space_group": "I4/mmm", "share_of_atoms": 0.5, "formation_energy_eV_per_atom": -0.98, "structure_is_from": "the Materials Project"}, {"formula": "CaAgBi", "space_group": "P6_3mc", "share_of_atoms": 0.429, "formation_energy_eV_per_atom": -0.65, "structure_is_from": "the Materials Project"}, {"formula": "CaBi2", "space_group": "Cmcm", "share_of_atoms": 0.071, "formation_energy_eV_per_atom": -0.641, "structure_is_from": "the Materials Project"}], "energy_above_that_mixture_meV_per_atom": 71}, "structure": {"cell": {"a": 12.178, "b": 4.628, "c": 15.065, "beta": 102.61}, "sites": [["Ca", "4i", 0.0501, 0, 0.3969], ["Ca", "4i", 0.0772, 0, 0.9139], ["Ca", "4i", 0.2346, 0, 0.2203], ["Ag", "4i", 0.2798, 0, 0.6157], ["Bi", "4i", 0.3468, 0, 0.9261], ["Bi", "4i", 0.3565, 0, 0.4314], ["Bi", "4i", 0.4818, 0, 0.7625]], "relaxed_in": "r²SCAN+rVV10", "before_relaxation": {"source": "a calculated one from the Alexandria database", "space_group": "C2/m", "cell": {"a": 12.319, "b": 4.693, "c": 15.218, "beta": 102.33}, "sites": [["Ca", "4i", 0.0535, 0, 0.3971], ["Ca", "4i", 0.0767, 0, 0.9128], ["Ca", "4i", 0.2338, 0, 0.2187], ["Ag", "4i", 0.2775, 0, 0.6171], ["Bi", "4i", 0.3476, 0, 0.9282], ["Bi", "4i", 0.3586, 0, 0.431], ["Bi", "4i", 0.4821, 0, 0.7622]]}}, "notes_on_the_results": {"notes": ["No moments survive from a start with parallel spins.", "Its electrons could fill whole bands, but these overlap the next by at least 0.71 eV."], "on_the_method": {"known_error": "On compounds with a large volume per atom in our tests, it missed measured formation enthalpies by 0.06 eV per atom and volumes by 1.7% on average. Its competing phases and elements may have used any of our builds. Put on one zero, their energies agreed within 0.13 meV per atom in nine of ten, but about one magnetic run in fifty ended in another state."}}, "run_times": {"relaxation_and_ground_state": ["The learned potential PET-MAD, first guess at the structure, which DFT may not use (14 atoms): 8 s on 4 vCPUs (AMD EPYC).", "Our DFT code, r²SCAN+rVV10 single point (14 atoms, 24 k-points, spin-polarised): 30 s on 4 vCPUs (Intel Xeon).", "Our DFT code, r²SCAN+rVV10 single point, 3 runs (14 atoms): from 8 s (96 k-points, light settings) to 40 s (288 k-points) on 16 vCPUs (Intel Xeon), summing to 75 s.", "Our DFT code, r²SCAN+rVV10 relaxation (14 atoms, 108 k-points, 7 steps): 26 s on 16 vCPUs (Intel Xeon).", "Our DFT code, r²SCAN+rVV10 single point with band energies (14 atoms, 120 k-points, bands at 168 k-points): 34 s on 16 vCPUs (Intel Xeon).", "Our DFT code, r²SCAN+rVV10 single point with density of states (14 atoms, 54 k-points, 432-point k-mesh for the density of states): 22 s on 16 vCPUs (Intel Xeon).", "Our DFT code, r²SCAN+rVV10+SOC single point with density of states (14 atoms, 54 k-points, 432-point k-mesh for the density of states): 1.9 min on 16 vCPUs (Intel Xeon).", "Together these used 76 vCPU-minutes."]}}